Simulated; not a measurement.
{"material": "amorphous Ge₃₂Sb₂₇Se₄₁", "nominal_atomic_percent": {"Ge": 32.0, "Sb": 27.0, "Se": 41.0}, "how_its_cells_were_made": "A learned potential (a NEP) cooled 6 melts of about 100 atoms (starting temperature 1200 K) at 0.7 K/ps, under 0.3 GPa, and another, PET-MAD, annealed them. VASP, in r²SCAN+rVV10 without spin, then relaxed each glass's atoms and volume at 0 K. The melts were cooled under a load, which was chosen to bring six trial glasses near their measured densities. So fast a quench leaves more disorder than a real glass has, and the composition may really crystallise or unmix.", "cell": "Number 6 of 6. One cell's values scatter about the glass's.", "atoms_in_the_cell": {"Ge": 33, "Sb": 28, "Se": 42}, "structure": {"method": "A learned potential's quench, last relaxed in r²SCAN+rVV10 by our DFT code.", "cubic_cell_side_angstrom": 14.3, "positions_angstrom": {"Ge": [[7.24, 13.75, 4.79], [13.8, 2.65, 4.88], [6.49, 6.5, 3.91], [2.14, 7.14, 9.4], [1.09, 8.67, 11.21], [8.05, 13.95, 10.87], [8.58, 11.63, 9.91], [1.66, 2.62, 2.27], [12.61, 2.04, 6.95], [10.94, 12.26, 4.79], [10.12, 5.74, 5.51], [3.62, 1.56, 14.02], [0.23, 2.05, 0.22], [12.35, 9.77, 12.84], [4.55, 12.15, 3.12], [5.04, 6.69, 12.45], [5.61, 0.84, 10.91], [12.03, 1.75, 1.02], [13.94, 4.28, 10.2], [2.66, 13.64, 0.55], [9.58, 0.42, 7.76], [8.55, 9.53, 3.07], [6.52, 9.26, 10.48], [9.76, 1.3, 10.04], [1.73, 2.32, 12.45], [3.55, 5.49, 10.75], [10.72, 0.28, 3.99], [12.67, 9.83, 2.17], [11.96, 0.98, 11.15], [4.99, 9.8, 2.35], [2.16, 10.24, 7.3], [4.61, 3.22, 10.07], [7.35, 6.08, 11.54]], "Sb": [[10.2, 2.12, 5.83], [10.06, 5.48, 11.75], [3.14, 7.87, 1.92], [9.43, 3.36, 13.58], [5.99, 12.13, 13.92], [10.33, 8.58, 14.16], [10.66, 10.27, 8.74], [11.92, 7.28, 1.9], [12.81, 8.99, 6.33], [13.77, 13.95, 7.45], [14.25, 10.67, 0.2], [8.47, 2.95, 2.95], [9.47, 3.91, 9.34], [0.65, 7.6, 4.98], [0.08, 0.18, 10.23], [11.41, 13.61, 13.27], [1.35, 5.75, 7.12], [9.21, 0.45, 1.86], [7.02, 2.81, 6.7], [3.54, 11.6, 10.31], [13.32, 11.13, 4.42], [11.22, 12.67, 7.37], [8.84, 8.72, 7.03], [4.22, 5.86, 6.72], [7.05, 4.17, 0.75], [1.36, 8.29, 13.99], [1.05, 5.21, 2.57], [13.89, 6.04, 0.2]], "Se": [[2.86, 12.42, 7.89], [0.98, 2.4, 9.21], [10.13, 8.21, 4.74], [12.15, 3.97, 8.29], [7.54, 5.65, 5.92], [4.47, 6.2, 0.47], [1.79, 2.23, 4.69], [4.7, 9.03, 12.03], [1.12, 11.09, 11.14], [13.03, 8.11, 11.26], [7.25, 14.24, 7.41], [7.92, 6.37, 2.03], [3.41, 14.07, 11.06], [10.51, 10.74, 1.41], [6.93, 3.81, 10.82], [4.45, 3.25, 7.52], [13.15, 4.74, 3.96], [6.76, 9.87, 0.73], [5.89, 1.31, 13.33], [3.45, 11.52, 13.99], [8.8, 13.65, 13.12], [11.09, 4.05, 1.19], [4.28, 5.59, 4.07], [5.2, 12.46, 5.35], [8.37, 10.04, 11.74], [2.35, 13.01, 2.86], [2.27, 9.65, 5.0], [12.59, 3.13, 12.01], [3.68, 8.78, 8.45], [6.15, 8.86, 4.38], [6.04, 13.5, 1.84], [6.49, 10.93, 8.8], [13.01, 0.9, 3.28], [10.36, 6.7, 7.8], [1.85, 4.79, 12.33], [4.0, 2.66, 1.8], [8.71, 11.35, 4.88], [0.34, 13.92, 14.25], [6.23, 2.18, 4.34], [6.9, 7.19, 9.42], [14.27, 10.05, 8.18], [11.68, 11.67, 11.51]]}}, "density": {"method": "The volume that VASP's r²SCAN+rVV10 gave after the learned potential's quench.", "known_error": "It was about 4% under the measured density in 32 chalcogenide glasses and films.", "g_per_cm3": 5.18}, "thermal_conductivity": {"method": "Calculated by the harmonic theory of Allen and Feldman, in r²SCAN+rVV10 without spin, by our plane-wave PAW DFT code. That relaxed the cell's atoms again at its volume, to 0.003 eV/Å, and found its force constants by perturbation theory, at 300 eV and Γ. They were interpolated to 4×4×4 wavevectors. The long-ranged forces of the Born charges are left out in this cell, where the filled and empty levels at that k-point, which may be a defect's, lie within 0.5 eV, and the levels there are smeared by 0.05 eV. A mode's diffusivity sums its couplings to the others by the heat flux, and we gave that sum's delta function a Gaussian's standard deviation of 0.36 meV, which is four spacings of the lower half of the modes. The modes have Bose–Einstein statistics, and the structure is frozen at every temperature. Anharmonicity, the long free paths of sound waves, any electrons' heat and a film's interfaces are left out.", "known_error": "It usually reads low, and it failed its check on changes. For about 35 chalcogenide glasses and films at room temperature, it gave a median of about 0.75 of the measured value, and 0.6 to 1.15 for eight in ten. Most bulk selenides read about 0.7, as did Ge₂Sb₂Te₅, the best-measured film, while one laboratory's films and two Te-rich glasses mostly read high. It followed the changes among bulk Ge–Ga–Se glasses, but among like tellurides it did worse than assuming none. Other temperatures are unchecked, and many such glasses soften or crystallise below 600 K.", "at_300_k_w_per_m_k": 0.17, "along_x_y_and_z_at_300_k_w_per_m_k": [0.167, 0.177, 0.165], "by_temperature_w_per_m_k": {"100 K": 0.155, "150 K": 0.164, "200 K": 0.167, "250 K": 0.169, "300 K": 0.17, "400 K": 0.17, "500 K": 0.171, "600 K": 0.171}}, "run_times": ["r²SCAN+rVV10 relaxation, perturbation theory and Allen–Feldman sums in our DFT code (103 atoms): 1,034 s on 16 vCPUs (AMD EPYC)."]}